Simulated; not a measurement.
{"formula": "CaRu2SiAs", "space_group": "I4mm", "property": "optical response and colour of a metal", "method": {"name": "r²SCAN", "program": "dft", "known_error": "In our tests on 21 metals, its reflectance near 633 nm missed the measured one by 4 percentage points in the median, but by 19 to 28 in copper, TiN and AuAl₂, and in an earlier test by 38 in VN."}, "notes": ["The spectrum is that of independent particles, without local fields or spin–orbit coupling. The free electrons' damping isn't calculated, but taken as 0.1 eV. The transitions between bands are smeared by 0.1 eV, and their lifetimes, which would smooth peaks and dips, are left out.", "A reflectance is a flat surface's at normal incidence, and the colour is that of its mirror reflection in daylight. They and ε are means over polarisations. The film is free-standing and has that mean ε, and the sunlight is AM1.5G. The sphere is far smaller than the wavelength, and a value for a range is a mean over photon energy. The dip is the lowest clear local minimum from 390 to 750 nm, and its place is only rough.", "The lowest plasmon is taken as the first energy at which ε₁ rises through zero with an ε₂ under 2, or under 5 if that zero is sharp. The strongest peak of energy loss can lie far higher. Over 8 eV ε₁ often grazes zero, so the plasmon can be many eV wide, and another zero could have counted. Its energy hasn't been tested against measurement."], "values": {"unscreened_plasma_energy_of_free_electrons_eV": 3.82, "least_unscreened_plasma_energy_over_polarisations_eV": 3.7, "polarisation_of_plasmon_and_onset": "none, as they are those of the mean ε", "lowest_plasmon_eV": 19.61, "interband_onset_eV": null, "reflectance_percent": {"450 nm": 36, "550 nm": 47, "633 nm": 47, "650 nm": 47}, "permittivity_at_633_nm": {"ε1": 6.5, "ε2": 18}, "dip_in_reflectance": {"wavelength_nm": 430, "reflectance_percent": 34}, "interband_ε2": {"0.5 eV": 23, "0.75 eV": 17, "1 eV": 16, "1.25 eV": 14, "1.5 eV": 12, "2 eV": 18, "3 eV": 9.6, "5 eV": 8.1}, "colour_CIELAB": {"L*": 74, "a*": -3, "b*": 11, "C*": 11}, "sunlight_absorbed_by_an_opaque_piece_percent": 53, "daylight_through_a_10_nm_film_percent": 30, "width_of_hyperbolic_range_eV": 0.0, "absorption_of_a_small_sphere_in_water_um2_per_um3": {"400 to 700 nm": 16, "700 to 1350 nm": 7.8}, "mean_interband_ε2_from_800_to_2500_nm": 16}, "structure": {"cell": {"a": 4.177, "c": 9.927}, "sites": [["Ca", "2a", 0, 0, 0], ["Ru", "4b", 0, 0.5, 0.2475], ["Si", "2a", 0, 0, 0.6387], ["As", "2a", 0, 0, 0.3714]], "relaxed_in": "r²SCAN", "starting_structure": "a calculated one from the Open Quantum Materials Database"}, "ground_state": {"method": "r²SCAN", "program": "dft", "energy_above_hull_meV_per_atom": 8, "magnetic_order": "none"}, "notes_on_the_results": {"notes": ["The free electrons' plasma energy is 3.82 eV (3.7 across c and 4.0 along c). The mean ε₁ first rises through zero at 1.04 eV, but with an ε₂ of 17 that is too damped to count as a plasmon. The lowest zero that is sharp, or has little loss, is the plasmon at 19.61 eV.", "Up to 8 eV, the mean ε₂ of the transitions between bands has a local peak of 18 at 2.0 eV. It is already over 1 at 0.3 eV, the lowest energy that is looked at, so no onset is given. A clear window, in which it stays under 1 just above the plasmon, is looked for only where the plasmon lies under 5 eV.", "At 633 nm, depending on the polarisation, it reflects 49% across c and 44% along c, a contrast of 5 points.", "Between 0.5 and 5 eV, a small sphere of it in water absorbs with its most prominent peak at 2.64 eV, where its cross-section for each volume is 22 μm² per μm³ and ε is 1.0 + 4.8i. By 5 eV that cross-section has risen further, to 49. The sphere's plasmon needs ε₁ near −3.5 and a small ε₂.", "From 7.29 eV to 8 eV, the highest that is looked at, ε₁ is negative for one polarisation and positive for another, and that is the widest of several such stretches. But to count as hyperbolic it has to be larger in size than ε₂ in both, and no such range is 0.05 eV wide. Within that stretch it comes nearest at 7.68 eV, where ε is 0.86 + 6.0i across c and −1.2 + 7.1i along c."]}, "run_times": {"this_property": ["r²SCAN single point with independent-particle optics (5 atoms, 864 k-points, 74 bands, k·p interpolation between the k-points): 49 s on 4 vCPUs (AMD EPYC)."]}}